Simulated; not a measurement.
{"formula": "Bi2Si2O7", "space_group": "C2/m", "property": "point defect", "of": {"defect": "Tm on Bi's site"}, "method": {"name": "r²SCAN supercell at one k-point, searched from several starting structures in PBEsol, corrected for its size, and set against HSE06's band edges, with the 4f electrons of Tm held in the core, as many as Tm³⁺ has", "program": "VASP 6.6.1, with our DFT code for the band edges and the permittivity, and pydefect 0.10.1 for the correction", "known_error": "This sort of defect wasn't checked systematically, but donors' levels deeper than 0.1 eV were 0.4 eV from measured ones on average, and anion vacancies' 0.6 eV; any level at which the 4f shell of Tm gains or loses an electron is missing, and so is any charge that needs one; formation energies were 0.5 eV off for Schottky and Frenkel pairs, nearly all in halides, and a like calculation of neutral oxygen vacancies was 0.8 eV off."}, "notes": ["Charges from +2 to −2 were calculated, in a supercell of 88 atoms whose images lie 10.8 Å apart. There, at one mean-value k-point, away from Γ, VASP relaxed 15 defect structures with PBEsol, and then, with r²SCAN, the best at each charge that the defect held. A relaxation stops, often at its first step in the second functional, once it is predicted to gain under 4 meV more in the first or 8 meV in the second, and that gain is counted. One that runs out of steps may have up to 50 meV left. The size correction (after Kumagai and Oba) uses a static permittivity of 11 to 26 by axis.", "The band edges are HSE06's, by our DFT code, 3.5 eV apart. Aligned by the mean electrostatic potential, HSE06's valence-band top lies 0.52 eV below r²SCAN's, and its conduction-band bottom 0.23 eV above r²SCAN's, whose gap is 2.73 eV with the supercell's settings. These values leave out spin–orbit coupling, which narrows the ground state's gap by 0.46 eV. Unless it is said below, a deep level stays put while those edges move, so its depth changes by that edge's shift.", "The 4f electrons of Tm are held in the core, so any band edge, level or trapping that they would bring is left out.", "An electron that might trap itself beside it wasn't sought. Only the nearest neighbours are listed, so longer bonds may be left out.", "The remaining notes are on the crystal's structure and ground state.", "With spin–orbit coupling a gap in r²SCAN is usually too narrow, so it needn't be nearer the real one than the gap without."], "caution": "Some of these results are doubtful; see the notes after them.", "structure": {"cell": {"a": 7.093, "b": 9.271, "c": 4.714, "beta": 99.98}, "sites": [["Bi", "4g", 0, 0.306, 0], ["Si", "4i", 0.2185, 0, 0.4285], ["O", "2c", 0, 0, 0.5], ["O", "4i", 0.3692, 0, 0.7355], ["O", "8j", 0.2503, 0.1455, 0.251]], "relaxed_in": "r²SCAN", "starting_structure": "a calculated one, made by putting other elements into a structure from the Materials Project or the Crystallography Open Database and relaxing it with the learned potential PET-OMat"}, "values": {"stable_charges": null, "transition_levels": null, "formation_energy_with_fermi_level_at_valence_band_top_eV": null, "formation_energy_with_fermi_level_in_mid_gap_eV": null}, "ground_state": {"method": "r²SCAN", "program": "our DFT code", "energy_above_hull_meV_per_atom": 53, "magnetic_order": "none"}, "notes_on_the_results": {"notes": ["The defect's levels aren't settled, since the search for a trapped hole found only one that has at most a quarter of its orbital on any one atom, and whose depth this method can't give.", "What follows is what came out all the same, and none of it is settled. The states that are counted give no level in the gap.", "At a charge of 0, it has 6 O at 2.23 to 2.26 Å, where Bi had 6 O at 2.29 to 2.46 Å.", "Formation energy, not settled: −0.22 eV with the Fermi level in mid-gap (−0.22 eV at the valence-band top and −0.22 eV at the conduction-band bottom), under the conditions of growth that favour the defect most, with chemical potentials, counted from the elements at 0 K, of −8.88 eV for Tm and −1.90 eV for Bi, in equilibrium with solid SiO₂ from the Materials Project, solid Bi₄Si₃O₁₂ from the Materials Project and solid Tm₂Si₂O₇ from the Materials Project. Where the energy is below zero, the defect would form until it had moved the Fermi level. These energies put the crystal 53 meV per atom above its competing phases of other formulas, so it is taken as level with them, which narrows the chemical potentials' range or fixes them.", "These further numbers aren't settled. At a charge of +1 the search for a trapped hole found one that is bound by 0.23 eV, but only 22% of it lies on its leading atom. The distortion that traps the hole costs 0.83 eV, so that its light would peak at 2.42 eV.", "The remaining notes are on the crystal's structure and ground state.", "Without spin–orbit coupling, a wide gap in r²SCAN of an oxide of Bi is typically within about 10% of the measured edge of absorption."]}, "run_times": {"this_property": ["Our DFT code, r²SCAN single point (11 atoms, 75 k-points): 6 s on 4 vCPUs (Intel Xeon 6975P-C).", "Our DFT code, HSE06 single point with band energies (11 atoms, 75 k-points, bands at 2 k-points): 27 s on 16 vCPUs (AMD EPYC).", "Our DFT code, r²SCAN single point with band energies (11 atoms, 128 k-points, bands at 4 k-points): 7 s on 4 vCPUs (Intel Xeon 6975P-C).", "Our DFT code, r²SCAN DFPT Γ-point phonons, permittivity and Born charges with their ground state (11 atoms, 96 k-points, further k-points of its own for the field's response): 25 s on 16 vCPUs (AMD EPYC).", "pydefect, finite-size charge corrections, 16 runs: 2 to 7 s each on 4 vCPUs (AMD EPYC), summing to 47 s.", "Its runs, timed or not, include those on the perfect crystal, and any on an element, but not those behind its hull of competing phases."]}}